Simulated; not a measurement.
{"formula": "Mn0.733Zn0.267Ni", "space_group": "Pm-3m", "property": "random alloy", "of": {"alloy": "Mn1-xZnxNi", "x": 0.267}, "method": {"name": "r²SCAN on a special quasirandom cell of 60 atoms, at 0 K and without the entropy of mixing", "program": "The DFT code, and icet 4.0 for the arrangement", "known_error": "We have no test on such alloys, and in our tests on eight alloys of two metals, the mixing energy missed the measured or fitted one by 17 meV per atom on average, and by 48 in Cu–Au."}, "notes": ["The cell's spins were started in the ferromagnetic order that was found for MnNi, but any on Zn as they lie in NiZn. No other start was tried, so a lower state may exist, and a real alloy's spins may be disordered. The mixing energy is taken from each end member's own lowest state, which for NiZn is ferromagnetic.", "In our tests on metals, r²SCAN made strong magnets' moments 14% too large on average, and gave moments to many that have no magnetic order, which can also shift a mixing energy.", "The distances are means over each shared site's 8 nearest atoms."], "values": {"mixing_energy_meV_per_atom": 2.8, "interaction_parameter_eV_per_shared_site": 0.028, "formation_energy_eV_per_atom": -0.276, "net_spin_moment_μB_per_atom": 1.79, "mean_sizes_of_spin_moments_in_atomic_spheres_μB": {"Mn": 3.7, "Ni": 0.89}, "density_g_per_cm3": 7.94, "volume_Å3_per_atom": 12.18, "volume_above_vegards_law_percent": -0.4, "mean_nearest_neighbour_distances_Å": {"Mn–Ni": 2.51, "Zn–Ni": 2.51}}, "structure": {"cell": {"a": 2.899}, "sites": [[{"Mn": 0.733, "Zn": 0.267}, "1a", 0, 0, 0], ["Ni", "1b", 0.5, 0.5, 0.5]], "relaxed_in": "r²SCAN", "starting_structure": "one between the relaxed MnNi and NiZn, both begun in the structure of MnNi, which is a calculated one from the Materials Project"}, "ground_state": {"method": "r²SCAN", "program": "dft", "energy_above_hull_meV_per_atom": 9}, "notes_on_the_results": {"notes": ["Among measured and predicted phases the hull is of MnNi2Zn (Fm-3m) and MnNi (Pm-3m), and lies 6 meV per atom below the end members in this structure, from which the mixing energy is taken.", "The mixing energy takes the end members on the cell's own k-points, and would be 2.8 meV per atom with them on their usual meshes. In our tests on small cells of metals, the k-points left errors of up to 4 meV per atom in the mixing energy.", "The structure is the supercell's average, in MnNi's symmetry, and the atoms lie up to 0.04 Å from its sites. A learned potential took the relaxation's first steps, and DFT finished it.", "The formation energy is relative to antiferromagnetic δ-Mn (lower in r²SCAN than its usual form), hcp Zn and ferromagnetic fcc Ni."]}, "run_times": {"this_property": ["r²SCAN single point, 7 runs (spin-polarised): from 2 s (2 atoms, 500 k-points) to 26 s (8 atoms, 864 k-points, light settings) on 4 vCPUs, summing to 78 s.", "r²SCAN relaxation, 7 runs (spin-polarised): from 8 s (4 atoms, 768 k-points, 2 steps) to 39 s (4 atoms, 4,212 k-points, 5 steps) on 4 vCPUs, summing to 2.3 min.", "r²SCAN single point (2 atoms, 3,456 k-points, spin-polarised, light settings): 7 s on 4 vCPUs (Intel Xeon 6975P-C).", "r²SCAN single point with band energies, 3 runs (2 atoms, 8,788 k-points, spin-polarised): from 8 s (bands at 4 k-points) to 33 s (bands at 288 k-points) on 4 vCPUs, summing to 54 s.", "The learned potential PET-OMat, first guess at the structure, which DFT may not use (2 atoms): 9 s on 4 vCPUs (Intel Xeon).", "r²SCAN single point, 6 runs: from 6 s (2 atoms, 500 k-points, spin-polarised) to 14 s (4 atoms, 1,728 k-points, spin-polarised, light settings) on 4 vCPUs (Intel Xeon), summing to 56 s.", "r²SCAN single point, 3 runs (spin-polarised): from 15 s (2 atoms, 4,320 k-points) to 6.2 min (60 atoms, 144 k-points) on 16 vCPUs, summing to 7.2 min.", "r²SCAN relaxation, 3 runs (2 atoms): from 11 s (3,456 k-points, spin-polarised, 5 steps) to 24 s (9,826 k-points, spin-polarised, 4 steps) on 4 vCPUs (Intel Xeon), summing to 49 s.", "r²SCAN relaxation (60 atoms, 60 k-points, spin-polarised, 6 steps): 9.9 min on 16 vCPUs (AMD EPYC).", "r²SCAN single point with band energies (2 atoms, 9,826 k-points, bands at 288 k-points, spin-polarised): 11 s on 4 vCPUs (Intel Xeon).", "The learned potential PET-OMat, relaxations of the shaken end members, with the choice of their supercell (60 atoms): 16 s on 4 vCPUs (Intel Xeon).", "icet and the learned potential PET-OMat, search for a special quasirandom structure, and its relaxation to start DFT from (60 atoms): 41 s on 4 vCPUs (Intel Xeon).", "Together these used 5.1 vCPU-hours.", "Its runs, timed or not, include those on its pure end members."]}}